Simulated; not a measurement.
{"formula": "CePaSi2O8", "space_group": "I-4m2", "property": "electric field gradients and quadrupole couplings", "method": {"name": "r²SCAN", "program": "dft", "known_error": "In our tests on 74 crystals, none a known magnet or with a U, 83 quadrupole couplings lay typically 10% from the measured ones, but small ones can be far off, and in four salts with nearly degenerate d orbitals Fe's Mössbauer splittings were mostly 1.6 to 3 times too large."}, "notes": ["The gradients are for atoms at rest. Vzz is the tensor's principal value of largest size. A coupling is the size of eQVzz/h, for the isotope's tabulated quadrupole moment Q (Stone, IAEA, INDC(NDS)-0833, 2021). A site's number counts its element's sites in the structure's order.", "Spin–orbit coupling is left out, which can move the gradients at and beside Ce and Pa. In our tests it moved some heavy elements' by next to nothing, and Bi's in Bi₂Se₃ by over half.", "The gradients are those of the magnetic state, whose order, uneven filling of the orbitals or slight distortion can give a site a gradient or an asymmetry that the structure's symmetry forbids. Where it makes a site's atoms differ, the largest is given. An NQR line leaves out the hyperfine field of that order, which would split it.", "The remaining notes are on the crystal's structure and ground state.", "Few compounds of Pa have been made, so a missing competing phase is likelier than usual.", "r²SCAN leaves the 4f electron of trivalent Ce at the Fermi level, which can make an insulator a metal. A partly filled 4f shell has several states in r²SCAN, and a calculation can end in one that is up to 0.1 eV per atom above the lowest.", "Beside the open 4f shell of trivalent Ce, Eu or Yb, the gap in r²SCAN usually opens at the 4f levels, and was 4 to 8 times too narrow in our tests on five oxides.", "r²SCAN can choose the wrong magnetic order, or give one to a crystal that really has none."], "caution": "The crystal's structure or ground state is in some doubt; see the notes after the results.", "values": {"sites": {"Ce": {"Vzz_1e21_V_per_m2": null}, "Pa": {"Vzz_1e21_V_per_m2": null}, "Si1": {"Vzz_1e21_V_per_m2": -0.99, "asymmetry": 0.02}, "Si2": {"Vzz_1e21_V_per_m2": -2.69, "asymmetry": 0.0}, "O1": {"Vzz_1e21_V_per_m2": 5.51, "asymmetry": 0.18, "Vzz_axis": "towards a neighbouring Si", "isotope": "17O", "quadrupole_coupling_size_MHz": 3.41, "highest_NQR_line_MHz": 1.02}, "O2": {"Vzz_1e21_V_per_m2": 4.16, "asymmetry": 0.36, "Vzz_axis": "at 17° to its shortest bond (to Si)", "isotope": "17O", "quadrupole_coupling_size_MHz": 2.58, "highest_NQR_line_MHz": 0.755}}}, "structure": {"cell": {"a": 7.042, "c": 6.238}, "sites": [["Ce", "2a", 0, 0, 0], ["Pa", "2c", 0, 0.5, 0.25], ["Si", "2b", 0, 0, 0.5], ["Si", "2d", 0, 0.5, 0.75], ["O", "8i", 0.1837, 0, 0.6616], ["O", "8i", 0.3268, 0, 0.0767]], "relaxed_in": "r²SCAN", "starting_structure": "a calculated one from the Alexandria database"}, "ground_state": {"method": "r²SCAN", "program": "dft", "energy_above_hull_meV_per_atom": 35, "magnetic_order": "ferromagnetic", "kind_of_order_is_decided_in_this_method": false}, "notes_on_the_results": {"notes": ["In 10²¹ V/m², Vzz comes out as +2.31 (asymmetry 0.19) at Ce and −20.0 (asymmetry 0.07) at Pa. That isn't given as a value, since the f shell may be partly filled, and this calculation can't be relied on for which of its orbitals are filled.", "By Löwdin's projections, O1's p orbital along the axis of Vzz holds 1.59 electrons, and the two across it 1.72 each on average; O2's p orbital along the axis of Vzz holds 1.61 electrons, and the two across it 1.71 each on average. These counts move charge from anions to cations, so they compare only between sites with like neighbours, and to about 0.03 electron. In our tests an imbalance of under 0.2 electron followed the gradient poorly.", "The remaining notes are on the crystal's structure and ground state.", "A distortion to a lower symmetry shifts atoms by up to 0.01 Å, which is averaged out in the structure that is given."]}, "run_times": {"this_property": ["r²SCAN single point with electric field gradients (24 atoms, 144 k-points, spin-polarised): 5.1 min on 16 vCPUs (Intel Xeon).", "r²SCAN single point (24 atoms, 144 k-points, spin-polarised): 5.8 min on 16 vCPUs (Intel Xeon).", "Together these used 2.9 vCPU-hours."]}}